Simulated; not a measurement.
{"formula": "Rb4RhO4", "space_group": "I4/m", "property": "electric field gradients and quadrupole couplings", "method": {"name": "r²SCAN", "program": "dft", "known_error": "In our tests on 74 crystals, none a known magnet or with a U, 83 quadrupole couplings lay typically 10% from the measured ones, but small ones can be far off, and in four salts with nearly degenerate d orbitals Fe's Mössbauer splittings were mostly 1.6 to 3 times too large."}, "notes": ["The gradients are for atoms at rest. Vzz is the tensor's principal value of largest size. A coupling is the size of eQVzz/h, for the isotope's tabulated quadrupole moment Q (Stone, IAEA, INDC(NDS)-0833, 2021).", "The gradients are those of the magnetic state, whose order, uneven filling of the orbitals or slight distortion can give a site a gradient or an asymmetry that the structure's symmetry forbids. Where it makes a site's atoms differ, the largest is given. An NQR line leaves out the hyperfine field of that order, which would split it.", "The remaining notes are on the crystal's structure and ground state.", "r²SCAN can choose the wrong magnetic order, or give one to a crystal that really has none."], "caution": "The crystal's structure or ground state is in some doubt; see the notes after the results.", "values": {"sites": {"Rb": {"Vzz_1e21_V_per_m2": 6.86, "asymmetry": 0.04, "Vzz_axis": "at right angles to c", "isotope": "87Rb", "quadrupole_coupling_size_MHz": 22.1, "highest_NQR_line_MHz": 11.1}, "Rh": {"Vzz_1e21_V_per_m2": 11.7, "asymmetry": 0.0}, "O": {"Vzz_1e21_V_per_m2": -7.61, "asymmetry": 0.15, "isotope": "17O", "quadrupole_coupling_size_MHz": 4.71, "highest_NQR_line_MHz": 1.41}}}, "structure": {"cell": {"a": 8.199, "c": 5.6}, "sites": [["Rb", "8h", 0.2061, 0.4039, 0], ["Rh", "2a", 0, 0, 0], ["O", "8h", 0.0705, 0.777, 0]], "relaxed_in": "r²SCAN", "starting_structure": "a calculated one from the Alexandria database"}, "ground_state": {"method": "r²SCAN", "program": "dft", "energy_above_hull_meV_per_atom": 0, "magnetic_order": "antiferromagnetic"}, "notes_on_the_results": {"notes": ["Among the atoms of Rb, Vzz lies along 2 different directions.", "The remaining notes are on the crystal's structure and ground state.", "Without a U, the gap in r²SCAN of a compound with moments on an open d shell can be several times too narrow.", "The ground state leaves out spin–orbit coupling, which is strong on Rh, and can change or remove the moments, and with them the order and any gap."]}, "run_times": {"this_property": ["r²SCAN single point with electric field gradients (18 atoms, 128 k-points, spin-polarised): 61 s on 16 vCPUs (Intel Xeon)."]}}